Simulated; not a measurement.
{"molecule": "VO(OH)", "what": "How hydroxooxovanadium ionises, takes up an electron and breaks into ions, in the gas", "formula": "HO2V", "ligands": {"OH": "hydroxo"}, "about": "Each species is calculated as one molecule in vacuum, in its lowest form found. Molecules are chosen to fill series, and some have never been made.", "series": ["The ions of MO(OH), in the gas", "The ions of V(O)X, in the gas", "The ions of VOₙ(OH), in the gas", "The ions of VO(OH)ₙ, in the gas", "Ions by the loss of O from MO(OH), in the gas", "Ions by the loss of O from V(O)X, in the gas", "Ions by the loss of O from VO(OH)ₙ, in the gas", "Ions by the loss of OH from MO(OH), in the gas", "Ions by the loss of X from V(O)X, in the gas", "Ions by the loss of OH from VOₙ(OH), in the gas", "Ions by the loss of OH from VO(OH)ₙ, in the gas"], "method": {"program": "PySCF 2.15.1, with density fitting. Our own code converges most of its orbitals, by direct minimisation, moves the atoms, and does some of its sums in a faster order.", "structures": "Relaxed in ωB97X-D3(BJ) and def2-TZVP (def2-SVP on C and H past 12 atoms), with core potentials beyond Kr, and with diffuse s and p functions for an anion. Differences of its forces gave the harmonic vibrations. Hirshfeld's charges and spins rest on spherical, spin-restricted Hartree–Fock atoms in their ground configurations, with fractional fillings.", "search": "A neutral's shapes, conformers and spins were searched with the learned potential OrbMol-v2, and then with DFT. Each ion was relaxed in its likely spins, first in def2-SVP, from the neutral's structure, from forms that the potential proposed and, with up to 8 atoms, from stretched and bent ones. It's the lowest form that any start reached, even if its bonds changed. Other isomers weren't searched for, and may lie lower.", "energies": "Differences of single points on those structures, with all electrons and scalar relativity (X2C), in x2c-TZVPPall with diffuse s, p and d functions (on H, x2c-TZVPall with a diffuse s). Each electronic state is the lowest found in ωB97X-D3(BJ), and the other methods start from it. Open shells are unrestricted, and so is a singlet where that was found to lower it. The main method is ωB97M-V, whose VV10 term is added after convergence, and B2GP-PLYP is a double hybrid. Each species has the spin that is lowest in ωB97M-V, unless all three other functionals put another lower. PBE0, and r²SCAN more so, tend to spread a hole or an extra electron too widely, which makes such ions too stable. An anion counts only if it holds its electron, in ωB97M-V and at its own structure, since the energy of one that doesn't depends on the basis.", "CCSD(T)": "On BHandHLYP's determinant of the same state, in x2c-QZVPPall with diffuse s to f functions (on H, x2c-TZVPPall with diffuse s and p). The empty orbitals are cut to the natural ones with fillings over about 10⁻⁴, and MP2 adds the rest. The valence is correlated, with the outer core of groups 1 to 12 and the filled d shell of groups 13 and 14. It isn't extrapolated to a complete basis.", "shared_terms": "Every method's value includes the same spin–orbit shift, from two-component X2C with Boettger's screening, in a split-valence basis, with 30% exact and 70% non-collinear Slater exchange, whose spin part is scaled where a transition metal's spin would otherwise change. In tests that scaling itself lowered a state by up to 0.14 eV (2% of an ionisation energy), and which states had it isn't recorded. The shift can also miss much of a degenerate level's lowering, which matters most in small radicals of heavy metals. Adiabatic values and thresholds are for 0 K, with the same unscaled zero-point energies. Vertical ones have none. An affinity is positive where the anion lies below the neutral.", "neutrals_whose_search_was_refined_in_PBE0-D3(BJ)_in_dft": ["OH"]}, "checks_against_measurements": ["On 24 measured vertical ionisation energies of transition metals' compounds (d⁰ and d¹⁰ halides and oxides, metallocenes and two carbonyls), ωB97M-V is off by a mean of 0.22 eV (2.3%), which passes the limit of 5% that was set beforehand, as do its trends. It had no case like this one, so this counts as unchecked.", "On 23 measured adiabatic ionisation energies of transition metals' compounds (small oxides, carbonyls, Cp compounds and three monofluorides), ωB97M-V is off by a mean of 0.22 eV (2.9%), which passes the limit of 5% that was set beforehand, as do its trends. It had no case like this one, so this counts as unchecked.", "On 36 measured adiabatic electron affinities of transition metals' compounds (mostly oxides and carbonyls, with only two halides), ωB97M-V is off by a mean of 0.20 eV (9.8%), which passes the limit of 12% that was set beforehand, as do its trends. It had no case like this one, so this counts as unchecked.", "On 14 measured vertical detachment energies (two thirds of them of metal halides' closed-shell anions), ωB97M-V is off by a mean of 0.13 eV (2.7%), but that is too few to judge. It gave no value for 1 more. Its mean signed error is -2.0%, and its largest is 0.22 eV. Its differences between related molecules are 17% off, and 5 of the 5 that are clearly not zero have the right sign. The other methods' mean errors are PBE0-D3(BJ) 11.1% on 14, r²SCAN-D4 15.0% on 14, B2GP-PLYP-D3(BJ) 5.4% on 14, CCSD(T) 1.2% on 14.", "On 16 measured thresholds of dissociative ionisation (of halomethanes, three hydrides and three carbonyls), ωB97M-V is off by a mean of 0.25 eV (2.1%), which passes the limit of 3% that was set beforehand, as do its trends. It had no case like this one, so this counts as unchecked.", "Vertical affinities and the other thresholds have no check of their own."], "check_of_the_search": "120 of these molecules, of up to 25 atoms, were drawn at random and calculated again from other starts, with twice the search. Of 63 main-group ones, 59 kept their ionisation energies and adiabatic affinity within 0.05 eV (about 0.5% of an ionisation energy), and in 1 a value changed by over 0.2 eV or only one search found the ion. Of 57 with a transition metal, 54 kept their ionisation energies and adiabatic affinity within 0.05 eV (about 0.5% of an ionisation energy), and in none a value changed by over 0.2 eV or only one search found the ion.", "check_in_a_second_code": "Psi4 1.11 repeated ωB97M-V's single points for 56 small molecules drawn at random, from its own first guess and with no search for the electronic state. Of 99 adiabatic ionisation energies and affinities, 88 agree within 0.02 eV (about 0.2% of an ionisation energy, or 1% of an affinity), and 9 differ by over 0.1 eV. In 8 of those Psi4's total energies are the higher, as they would be if it stopped in a higher state. The median difference is 0.3 meV. ", "doubts": ["Some of these results are doubtful; see the notes after them."], "ionisation": {"vertical_ionisation_energy": {"eV": {"ωB97M-V": 8.83, "PBE0-D3(BJ)": 8.77, "r²SCAN-D4": 8.38, "B2GP-PLYP-D3(BJ)": 9.23, "CCSD(T)": 8.49}, "agreement": "They agree on its sign, and span 0.85 eV (10% of ωB97M-V's).", "of_which_eV": {"spin–orbit": 0.0}}, "adiabatic_ionisation_energy": {"eV": {"ωB97M-V": 8.17, "PBE0-D3(BJ)": 8.12, "r²SCAN-D4": 7.74, "B2GP-PLYP-D3(BJ)": 7.81, "CCSD(T)": 7.93}, "agreement": "They agree on its sign, and span 0.43 eV (5% of ωB97M-V's).", "of_which_eV": {"zero-point": 0.03, "spin–orbit": 0.0}}, "the_ion's_relaxation_from_the_neutral's_structure_in_ωB97M-V_eV": -0.69, "the_orbital_that_is_emptied_in_ωB97M-V": {"percent_on": {"V 3d": 94}, "rms_radius_Å": 0.9, "without_that_electron_it_is_a": "doublet"}}, "attachment": {"vertical_electron_affinity": {"eV": {"ωB97M-V": 1.02, "PBE0-D3(BJ)": 1.2, "r²SCAN-D4": 1.3, "B2GP-PLYP-D3(BJ)": 1.02, "CCSD(T)": 1.14}, "agreement": "They agree on its sign, and span 0.28 eV (27% of ωB97M-V's).", "of_which_eV": {"spin–orbit": 0.0}}, "adiabatic_electron_affinity": {"eV": {"ωB97M-V": 1.21, "PBE0-D3(BJ)": 1.35, "r²SCAN-D4": 1.5, "B2GP-PLYP-D3(BJ)": 1.19, "CCSD(T)": 1.33}, "agreement": "They agree on its sign, and span 0.31 eV (26% of ωB97M-V's).", "of_which_eV": {"zero-point": 0.03, "spin–orbit": 0.0}}, "anion's_vertical_detachment_energy": {"eV": {"ωB97M-V": 1.33, "PBE0-D3(BJ)": 1.45, "r²SCAN-D4": 1.46, "B2GP-PLYP-D3(BJ)": 1.27, "CCSD(T)": 1.39}, "agreement": "They agree on its sign, and span 0.19 eV (14% of ωB97M-V's).", "of_which_eV": {"spin–orbit": 0.0}}, "the_ion's_relaxation_from_the_neutral's_structure_in_ωB97M-V_eV": -0.16, "the_extra_electron's_orbital_in_the_relaxed_anion_in_ωB97M-V": {"percent_on": {"V 4s": 56, "V 3d": 25, "O 2p": 6, "beyond the free atoms' filled and partly filled shells": 12}, "rms_radius_Å": 2.0, "without_that_electron_it_is_a": "triplet"}}, "breaking": {"a_threshold_is": "The least energy that an electron has to bring, for two parts at rest in their lowest forms. An ion can appear later than that, since no barrier or rate of breaking is calculated, and attachment happens only at the molecule's resonances, which aren't calculated either. A negative threshold means that the step gives out energy. To break a bond into neutrals or an ion pair, an electron usually has to excite the molecule first, which can take several eV more than the energy given. Only the breaks that are listed were calculated, and another, such as one within a ligand or the loss of H2 or HX, may need less.", "breaks": [{"parts": [{"species": "V(OH)", "name": "hydroxovanadium", "spins": {"V(OH)": "quintet", "V(OH)⁺": "quartet", "V(OH)⁻": "quartet"}, "in_ωB97M-V_eV": {"adiabatic ionisation energy": 6.73, "adiabatic electron affinity": 0.76}}, {"species": "O", "name": "oxygen atom", "spins": {"O": "triplet", "O⁺": "quartet", "O⁻": "doublet"}, "in_ωB97M-V_eV": {"adiabatic ionisation energy": 13.79, "adiabatic electron affinity": 1.47}}], "thresholds": [{"bond dissociation energy at 0 K": "VO(OH) → V(OH) + O", "eV": {"ωB97M-V": 6.32, "PBE0-D3(BJ)": 6.14, "r²SCAN-D4": 6.42, "B2GP-PLYP-D3(BJ)": 6.65, "CCSD(T)": 6.69}, "agreement": "They agree on its sign, and span 0.55 eV (9% of ωB97M-V's).", "of_which_eV": {"zero-point": -0.1, "spin–orbit": 0.0}}, {"dissociative ionisation": "e⁻ + VO(OH) → V(OH)⁺ + O + 2 e⁻", "eV": {"ωB97M-V": 13.05, "PBE0-D3(BJ)": 13.02, "r²SCAN-D4": 13.37, "B2GP-PLYP-D3(BJ)": 13.38, "CCSD(T)": 13.47}, "agreement": "They agree on its sign, and span 0.45 eV (3% of ωB97M-V's).", "of_which_eV": {"zero-point": -0.1, "spin–orbit": 0.0}, "dissociation_energy_of_VO(OH)⁺_into_these_in_ωB97M-V_eV": 4.88}, {"dissociative ionisation": "e⁻ + VO(OH) → V(OH) + O⁺ + 2 e⁻", "eV": {"ωB97M-V": 20.11, "PBE0-D3(BJ)": 19.97, "r²SCAN-D4": 20.11, "B2GP-PLYP-D3(BJ)": 20.3, "CCSD(T)": 20.19}, "agreement": "They agree on its sign, and span 0.33 eV (2% of ωB97M-V's).", "of_which_eV": {"zero-point": -0.1, "spin–orbit": 0.0}, "dissociation_energy_of_VO(OH)⁺_into_these_in_ωB97M-V_eV": 11.94}, {"dissociative attachment": "e⁻ + VO(OH) → V(OH)⁻ + O", "eV": {"ωB97M-V": 5.56, "PBE0-D3(BJ)": 5.57, "r²SCAN-D4": 5.91, "B2GP-PLYP-D3(BJ)": 5.94, "CCSD(T)": 5.83}, "agreement": "They agree on its sign, and span 0.38 eV (7% of ωB97M-V's).", "of_which_eV": {"zero-point": -0.11, "spin–orbit": 0.0}, "dissociation_energy_of_VO(OH)⁻_into_these_in_ωB97M-V_eV": 6.77}, {"dissociative attachment": "e⁻ + VO(OH) → V(OH) + O⁻", "eV": {"ωB97M-V": 4.85, "PBE0-D3(BJ)": 4.77, "r²SCAN-D4": 4.93, "B2GP-PLYP-D3(BJ)": 5.28, "CCSD(T)": 5.3}, "agreement": "They agree on its sign, and span 0.53 eV (11% of ωB97M-V's).", "of_which_eV": {"zero-point": -0.1, "spin–orbit": 0.0}, "dissociation_energy_of_VO(OH)⁻_into_these_in_ωB97M-V_eV": 6.06}, {"ion pair": "e⁻ + VO(OH) → V(OH)⁺ + O⁻ + e⁻", "eV": {"ωB97M-V": 11.58, "PBE0-D3(BJ)": 11.65, "r²SCAN-D4": 11.88, "B2GP-PLYP-D3(BJ)": 12.0, "CCSD(T)": 12.08}, "agreement": "They agree on its sign, and span 0.50 eV (4% of ωB97M-V's).", "of_which_eV": {"zero-point": -0.1, "spin–orbit": 0.0}}]}, {"parts": [{"species": "VO", "name": "vanadium monoxide", "spins": {"VO": "quartet", "VO⁺": "triplet", "VO⁻": "triplet"}, "in_ωB97M-V_eV": {"adiabatic ionisation energy": 7.2, "adiabatic electron affinity": 1.14}}, {"species": "OH", "name": "hydroxyl radical", "spins": {"OH": "doublet", "OH⁺": "triplet", "OH⁻": "singlet"}, "in_ωB97M-V_eV": {"adiabatic ionisation energy": 12.98, "adiabatic electron affinity": 1.7}}], "thresholds": [{"bond dissociation energy at 0 K": "VO(OH) → VO + OH", "eV": {"ωB97M-V": 4.56, "PBE0-D3(BJ)": 4.26, "r²SCAN-D4": 4.25, "B2GP-PLYP-D3(BJ)": 4.46, "CCSD(T)": 4.56}, "agreement": "They agree on its sign, and span 0.31 eV (7% of ωB97M-V's).", "of_which_eV": {"zero-point": -0.12, "spin–orbit": 0.0}}, {"dissociative ionisation": "e⁻ + VO(OH) → VO⁺ + OH + 2 e⁻", "eV": {"ωB97M-V": 11.76, "PBE0-D3(BJ)": 11.72, "r²SCAN-D4": 11.85, "B2GP-PLYP-D3(BJ)": 11.69, "CCSD(T)": 11.83}, "agreement": "They agree on its sign, and span 0.16 eV (1% of ωB97M-V's).", "of_which_eV": {"zero-point": -0.11, "spin–orbit": 0.0}, "dissociation_energy_of_VO(OH)⁺_into_these_in_ωB97M-V_eV": 3.6}, {"dissociative ionisation": "e⁻ + VO(OH) → VO + OH⁺ + 2 e⁻", "eV": {"ωB97M-V": 17.54, "PBE0-D3(BJ)": 17.22, "r²SCAN-D4": 17.25, "B2GP-PLYP-D3(BJ)": 17.39, "CCSD(T)": 17.48}, "agreement": "They agree on its sign, and span 0.32 eV (2% of ωB97M-V's).", "of_which_eV": {"zero-point": -0.16, "spin–orbit": 0.0}, "dissociation_energy_of_VO(OH)⁺_into_these_in_ωB97M-V_eV": 9.37}, {"dissociative attachment": "e⁻ + VO(OH) → VO⁻ + OH", "eV": {"ωB97M-V": 3.42, "PBE0-D3(BJ)": 3.33, "r²SCAN-D4": 3.4, "B2GP-PLYP-D3(BJ)": 3.5, "CCSD(T)": 3.35}, "agreement": "They agree on its sign, and span 0.17 eV (5% of ωB97M-V's).", "of_which_eV": {"zero-point": -0.12, "spin–orbit": 0.0}, "dissociation_energy_of_VO(OH)⁻_into_these_in_ωB97M-V_eV": 4.63}, {"dissociative attachment": "e⁻ + VO(OH) → VO + OH⁻", "eV": {"ωB97M-V": 2.86, "PBE0-D3(BJ)": 2.68, "r²SCAN-D4": 2.64, "B2GP-PLYP-D3(BJ)": 2.72, "CCSD(T)": 2.78}, "agreement": "They agree on its sign, and span 0.22 eV (8% of ωB97M-V's).", "of_which_eV": {"zero-point": -0.12, "spin–orbit": 0.0}, "dissociation_energy_of_VO(OH)⁻_into_these_in_ωB97M-V_eV": 4.07}, {"ion pair": "e⁻ + VO(OH) → VO⁺ + OH⁻ + e⁻", "eV": {"ωB97M-V": 10.06, "PBE0-D3(BJ)": 10.14, "r²SCAN-D4": 10.24, "B2GP-PLYP-D3(BJ)": 9.95, "CCSD(T)": 10.05}, "agreement": "They agree on its sign, and span 0.29 eV (3% of ωB97M-V's).", "of_which_eV": {"zero-point": -0.11, "spin–orbit": 0.0}}]}], "notes": ["In ωB97M-V the lowest dissociative ionisation here is e⁻ + VO(OH) → VO⁺ + OH + 2 e⁻, at 11.76 eV. It's the lowest in the other methods too.", "In ωB97M-V the lowest dissociative attachment here is e⁻ + VO(OH) → VO + OH⁻, at 2.86 eV. It's the lowest in the other methods too."]}, "structures": [{"species": "VO(OH)", "spin": "triplet", "⟨S²⟩_in_ωB97M-V": 2.03, "spins_relaxed": ["singlet", "triplet"], "electronic_energies_of_other_low_spins_over_this_one_eV": {"singlet": {"ωB97M-V": 0.41, "PBE0-D3(BJ)": 0.33, "r²SCAN-D4": 0.19, "B2GP-PLYP-D3(BJ)": 0.34, "note": "This is a mixture of spins (⟨S²⟩ is 1.00 in ωB97M-V), so the pure singlet's gap may differ much. It's probably about twice as large."}}, "starts_relaxed": {"by the learned potential": 30, "by DFT": 10}, "in_ωB97X-D3(BJ)": {"parts": [{"part": "V", "count": 1, "Hirshfeld_charge_e": 0.69, "Hirshfeld_spin": 2.12}, {"part": "O", "count": 1, "distances_Å": {"V–O": 1.591}, "Hirshfeld_charge_e": -0.43, "Hirshfeld_spin": -0.13}, {"part": "OH", "count": 1, "distances_Å": {"V–O": 1.844}, "Hirshfeld_charge_e": -0.26, "Hirshfeld_spin": 0.01}], "angles_degrees": {"O–V–O": [156]}, "zero_point_energy_eV": 0.418, "harmonic_wavenumbers_cm⁻¹": "104 419 441 694 1078 4004", "atoms_Å": "V 0.000 0.000 0.000; O -0.854 -0.599 -1.202; O 0.305 0.607 1.714; H 0.109 0.830 2.620"}}, {"species": "VO(OH)⁺", "spin": "doublet", "⟨S²⟩_in_ωB97M-V": 0.76, "spins_relaxed": ["doublet", "quartet"], "starts_relaxed": {"by the learned potential": 24, "by DFT": 7}, "in_ωB97X-D3(BJ)": {"parts": [{"part": "V", "count": 1, "Hirshfeld_charge_e": 1.18, "Hirshfeld_spin": 1.03}, {"part": "O", "count": 1, "distances_Å": {"V–O": 1.523}, "Hirshfeld_charge_e": -0.17, "Hirshfeld_spin": -0.09}, {"part": "OH", "count": 1, "distances_Å": {"V–O": 1.724}, "Hirshfeld_charge_e": -0.01, "Hirshfeld_spin": 0.05}], "angles_degrees": {"O–V–O": [121]}, "zero_point_energy_eV": 0.447, "harmonic_wavenumbers_cm⁻¹": "246 440 617 871 1213 3829", "atoms_Å": "V 0.000 0.000 0.000; O 1.402 -0.472 0.359; O -1.158 -1.082 -0.679; H -1.248 -2.005 -0.950"}}, {"species": "VO(OH)⁻", "spin": "quartet", "⟨S²⟩_in_ωB97M-V": 3.78, "spins_relaxed": ["doublet", "quartet"], "electronic_energies_of_other_low_spins_over_this_one_eV": {"doublet": {"ωB97M-V": 0.33, "PBE0-D3(BJ)": 0.47, "r²SCAN-D4": 0.4, "B2GP-PLYP-D3(BJ)": 0.42, "note": "This is a mixture of spins (⟨S²⟩ is 1.58 in ωB97M-V), so the pure doublet's gap may differ much."}}, "starts_relaxed": {"by the learned potential": 40, "by DFT": 12}, "in_ωB97X-D3(BJ)": {"parts": [{"part": "V", "count": 1, "Hirshfeld_charge_e": -0.08, "Hirshfeld_spin": 3.04}, {"part": "O", "count": 1, "distances_Å": {"V–O": 1.639}, "Hirshfeld_charge_e": -0.56, "Hirshfeld_spin": -0.08}, {"part": "OH", "count": 1, "distances_Å": {"V–O": 1.903}, "Hirshfeld_charge_e": -0.35, "Hirshfeld_spin": 0.03}], "angles_degrees": {"O–V–O": [141]}, "zero_point_energy_eV": 0.39, "harmonic_wavenumbers_cm⁻¹": "152 256 398 585 934 3966", "atoms_Å": "V 0.000 0.000 0.000; O -1.223 -0.613 -0.903; O 0.384 0.547 1.782; H -0.157 0.555 2.569"}}], "notes_on_the_results": {"doubts": ["ωB97M-V is 0.50 eV from CCSD(T) for e⁻ + VO(OH) → V(OH)⁺ + O⁻ + e⁻ (and over 0.35 eV for 3 more thresholds), so the main value is unsure.", "CCSD(T) is unsure, since its triples move it by 0.90 eV for e⁻ + VO(OH) → V(OH) + O⁺ + 2 e⁻ (and over 0.6 eV for 5 more thresholds).", "In r²SCAN-D4, VO(OH)⁺ slid away from the electronic state that it started in.", "In the reference determinant of CCSD(T), VO⁻ is a mixture of spins (⟨S²⟩ is 2.18, against 2.00 for a pure triplet), which makes CCSD(T) and B2GP-PLYP-D3(BJ) less sure.", "In the reference determinant of B2GP-PLYP-D3(BJ), VO(OH)⁺ at the neutral's structure is a mixture of spins (⟨S²⟩ is 1.22, against 0.75 for a pure doublet), which makes B2GP-PLYP-D3(BJ) less sure.", "In B2GP-PLYP-D3(BJ), VO(OH)⁺ at the neutral's structure slid away from the electronic state that it started in."]}, "run_times": ["search over shapes, conformers and spins, with the learned potential OrbMol-v2, 3 runs (2 to 4 atoms): 11 to 13 s each on 4 vCPUs (AMD EPYC).", "ωB97X-D3(BJ) relaxations of a neutral species, with its vibrations, and its single points in four functionals and with spin–orbit coupling, and its ions at that structure, its Hartree–Fock orbitals and its dipole in small fields, in PySCF, 5 runs (1 to 4 atoms): 21 to 794 s each on 4 vCPUs (AMD EPYC).", "CCSD(T) in a quadruple-zeta basis, in PySCF, 3 runs (4 atoms): 108 to 664 s each on 8 vCPUs (AMD EPYC).", "search over the ions' shapes, conformers and spins, with the learned potential OrbMol-v2, 2 runs (3 to 4 atoms): 14 to 34 s each on 4 vCPUs (AMD EPYC).", "ωB97X-D3(BJ) relaxations of a cation, with its vibrations, and its single points in four functionals and with spin–orbit coupling, in PySCF, 5 runs (1 to 4 atoms): 7 to 274 s each on 4 vCPUs (AMD EPYC).", "ωB97X-D3(BJ) relaxations of an anion, with its vibrations, and its single points in four functionals and with spin–orbit coupling, in PySCF, 5 runs (1 to 4 atoms): 10 to 369 s each on 4 vCPUs (AMD EPYC).", "CCSD(T) in a quadruple-zeta basis, in PySCF, 12 runs (1 to 3 atoms): 5 to 318 s each on 4 vCPUs (AMD EPYC, Intel Xeon)."]}